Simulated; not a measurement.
{"formula": "ZrTi", "space_group": "Amm2", "property": "plasma frequency and Fermi velocity", "method": {"name": "r²SCAN", "program": "The DFT code and BoltzTraP2 26.3.1", "known_error": "In our tests on 28 metals, its plasma frequencies missed the measured ones by 13% in the median and were mostly too high, most of all in the magnets Fe and FeSn, at 1.7 and 2.6 times the measured."}, "notes": ["BoltzTraP2 interpolated the bands from 432 irreducible k-points. The sums over the Fermi surface are at 300 K, without spin–orbit coupling. The plasma frequency is Drude's, unscreened. All electrons are taken to have one mean free path λ, which isn't calculated. Correlations that make electrons heavier are left out."], "structure": {"cell": {"a": 4.81, "b": 15.959, "c": 5.312}, "sites": [["Zr", "2a", 0, 0, 0], ["Zr", "4d", 0, 0.1936, 0.0351], ["Zr", "4e", 0.5, 0.1883, 0.6546], ["Ti", "2b", 0.5, 0, 0.6532], ["Ti", "4d", 0, 0.0911, 0.5006], ["Ti", "4e", 0.5, 0.0937, 0.1825]], "relaxed_in": "r²SCAN", "starting_structure": "a calculated one from the Open Quantum Materials Database"}, "values": {"plasma_frequency_eV": 2.31, "rms_fermi_velocity_1e5_m_per_s": 2.27, "resistivity_times_mean_free_path_1e-16_ohm_m2": 23.0, "lowest_plasma_frequency_eV": 2.08, "highest_plasma_frequency_eV": 2.47, "resistivity_times_mean_free_path_along_best_axis_1e-16_ohm_m2": 19.8, "resistivity_times_mean_free_path_along_worst_axis_1e-16_ohm_m2": 28.1}, "ground_state": {"method": "r²SCAN", "program": "dft", "energy_above_hull_meV_per_atom": 45, "magnetic_order": "none"}, "notes_on_the_results": {"notes": ["The plasma frequency is 2.47 eV along a, 2.38 along c and 2.08 along b, with a root mean square of 2.31. On their own k-mesh, these sums have 0.81 states per eV and atom at the Fermi level.", "The resistivity times λ is 19.8 × 10⁻¹⁶ Ω m² along a, 22.5 along c and 28.1 along b, with a harmonic mean of 23.0."]}, "run_times": {"this_property": ["r²SCAN single point with band energies, 5 runs (10 atoms, 224 k-points): from 14 s (bands at 68 k-points) to 33 s (bands at 320 k-points) on 16 vCPUs (AMD EPYC), summing to 2.1 min.", "BoltzTraP2, band interpolation and Boltzmann transport, 3 runs (10 atoms, 12 bands): from 3 s (68 irreducible k-points) to 4 s (432 irreducible k-points) on 4 vCPUs (Intel Xeon), summing to 11 s.", "Together these used 34 vCPU-minutes."]}}